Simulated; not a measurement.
{"formula": "SrRh2B2", "space_group": "Fddd", "property": "orbital make-up of the electronic states", "method": {"name": "r²SCAN, with Löwdin's projections of the states", "program": "our DFT code", "known_error": "In our tests on 61 crystals, our DFT code and VASP agreed within 0.05 eV on a centre and 1 point on a share nine times in ten, but another choice of orbitals often changes a share by 10 to 60% of itself, and typically moves a centre by 0.1 eV, or by 0.3 for an early metal's d and 0.7 for a metal's p."}, "notes": ["Our DFT code projects the states on free atoms' orbitals, made orthogonal by Löwdin's method, and our own script averages over energy, so counts and shares are approximate.", "A shell's centre is the mean energy of the middle 80% of its filled states, over all its element's atoms, and its marks are the means around their 10% and 90% points. Its count includes its share of the bonds, so a formally empty shell has one too.", "Energies are from the Fermi level, and states are counted down to −12 eV, or −17 for B 2p. A shell may have gaps between its marks, so its centre is a mean and needn't be a level. Weight in a distant band can pull a mark far out, and the centre too.", "Densities of states are of both spins, and are converged to about 5%, except beside narrow peaks and in dips. Those at the Fermi level are averaged over about 0.1 eV, so beside a steep edge they take in its tail.", "The rest of the states lies in shells that aren't named, such as most elements' outer s, or in no orbital, as between the atoms. Most metals' empty p shells aren't projected on, so their neighbours' counts and shares take in part of that weight.", "The empty d shell of Sr is projected on for the shares, and not for the counts.", "The d shell of Sr is wide enough to take in part of the neighbours' states, so its weight at the Fermi level can be too high."], "caution": "The crystal's structure or ground state is in some doubt; see the notes after the results.", "values": {"filled_shells": {"Rh 4d": {"electrons_per_atom": 8.2, "centre_eV": -3.52, "lower_mark_eV": -6.2, "upper_mark_eV": -1.8}, "B 2p": {"electrons_per_atom": 2.4, "centre_eV": -3.65, "lower_mark_eV": -5.6, "upper_mark_eV": -0.9}}, "states_at_the_fermi_level_per_eV_per_atom": 0.18, "mean_states_per_eV_per_atom_in_ranges_from_the_fermi_level": {"−1.5 to 0 eV": 0.27, "−0.3 to 0 eV": 0.22, "0 to 0.3 eV": 0.17, "0 to 1.5 eV": 0.34}, "shares_at_the_fermi_level_percent": {"B 2p": 37, "Rh 4d": 35, "Sr 4d": 17, "the rest": 11}, "states_at_the_fermi_level_per_eV_per_atom_of_its_element": {"Sr 4d": 0.15, "Rh 4d": 0.15, "B 2p": 0.16}}, "structure": {"origin_choice": 2, "cell": {"a": 6.034, "b": 9.396, "c": 10.639}, "sites": [["Sr", "8a", 0.125, 0.125, 0.125], ["Rh", "16g", 0.125, 0.125, 0.4943], ["B", "16f", 0.125, 0.4532, 0.125]], "relaxed_in": "r²SCAN", "starting_structure": "a measured one from the Crystallography Open Database"}, "ground_state": {"method": "r²SCAN", "program": "our DFT code", "energy_above_hull_meV_per_atom": 0, "magnetic_order": "none"}, "notes_on_the_results": {"notes": ["Within 1.5 eV of the Fermi level the density of states, per eV and atom and averaged over about 0.1 eV, is highest (0.63) at +1.40 eV. Within 1.5 eV of the Fermi level it is lowest (0.15) at +0.10 eV.", "The remaining notes are on the crystal's structure and ground state.", "Learned potentials relaxed some other structures of this formula and put them higher, and DFT didn't calculate them, so one may still be lower."]}, "run_times": {"this_property": ["Our DFT code, r²SCAN single point with density of states, 2 runs (10 atoms, 8×8×8 k-mesh, 14×14×14 k-mesh for the density of states): 15 to 26 s each on 16 vCPUs.", "Of these, the runs added for the analysis of the shells used 6.9 vCPU-minutes.", "Of these, the runs added for the analysis of the Fermi level used 4.0 vCPU-minutes."]}}